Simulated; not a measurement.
{"formula": "RbTlAsS3", "space_group": "C2/m", "property": "relaxed structure and formation energy", "method": {"name": "r²SCAN+rVV10", "program": "our DFT code"}, "notes": ["The values with spin–orbit coupling rest on a further run, with no atom moved. All the others leave it out. In our tests on six compounds, our DFT code and VASP differed by 0.01 eV per atom on average in the coupling's effect on the formation energy.", "The hull is built from a list of measured and predicted phases of these elements, in the same method. Most of those were relaxed by a learned potential and then loosely by DFT, which in a few left the potential's cell as it was.", "Without spin–orbit coupling, which lowers free atoms of Tl, Pb, Bi and Po, the cohesive energy is too high.", "A label such as S1 counts that element's sites, in the structure's order.", "The formation energy is relative to bcc Rb, hcp Tl, grey As and orthorhombic S₈.", "Our list of phases has no other structure of this formula, so none was compared.", "The gap in r²SCAN+rVV10 is typically 20 to 30% too narrow, by our tests."], "caution": "Some of these results are doubtful; see the notes after them.", "structure": {"cell": {"a": 11.34, "b": 7.975, "c": 8.293, "beta": 109.26}, "sites": [["Rb", "4i", 0.1325, 0, 0.4056], ["Tl", "4g", 0, 0.2334, 0], ["As", "4i", 0.4523, 0, 0.34], ["S", "4i", 0.3878, 0, 0.7499], ["S", "8j", 0.155, 0.2749, 0.7314]], "relaxed_in": "r²SCAN+rVV10", "before_relaxation": {"source": "a calculated one from the Alexandria database", "space_group": "C2/m", "cell": {"a": 11.775, "b": 8.038, "c": 9.465, "beta": 119.94}, "sites": [["Rb", "4i", 0.1232, 0, 0.4114], ["Tl", "4g", 0, 0.2362, 0], ["As", "4i", 0.427, 0, 0.3422], ["S", "4i", 0.4312, 0, 0.7461], ["S", "8j", 0.1852, 0.2723, 0.7209]]}}, "values": {"formation_energy_eV_per_atom": -0.605, "energy_above_hull_meV_per_atom": 62, "cohesive_energy_eV_per_atom": 3.18, "band_gap_eV": 1.68, "gap_is_direct": false, "least_direct_gap_eV": 1.8, "density_g_per_cm3": 4.32, "volume_Å3_per_atom": 29.5, "magnetic_order": "none", "formation_energy_with_spin_orbit_eV_per_atom": -0.582, "band_gap_with_spin_orbit_eV": 1.66, "least_direct_gap_with_spin_orbit_eV": 1.78, "dimensions_of_bonding": 3, "is_polar": false, "nearest_neighbours_Å": {"As–S": 2.14, "Tl–S": 2.95, "Rb–S": 3.33}, "neighbours": {"Rb": "7 S at 3.33 to 3.78 Å and 2 Tl at 3.70 Å [2 more S at 4.17 Å]", "Tl": "4 S (2 at 2.95 and 2 at 3.28 Å), 2 Rb at 3.70 Å and 1 Tl at 3.72 Å [TlS₄, all to one side, with angles of 70, 88, 102 and 168°; 2 more S at 3.81 Å]", "As": "3 S (2 at 2.14 and 1 at 2.18 Å) and 1 As at 2.51 Å", "S1": "1 As at 2.18 Å, 2 Tl at 2.95 Å and 1 Rb at 3.33 Å", "S2": "1 As at 2.14 Å, 1 Tl at 3.28 Å and 3 Rb (1 at 3.42, 1 at 3.48 and 1 at 3.78 Å)"}, "shortest_distances_of_other_pairs_Å": {"Rb–Rb": 3.82, "Rb–As": 3.84}, "lowest_mixture_of_other_formulas": [{"formula": "Rb3AsS4", "space_group": "Pnma", "share_of_atoms": 0.444, "formation_energy_eV_per_atom": -1.069, "structure_is_from": "Alexandria"}, {"formula": "TlAsS2", "space_group": "P2_1/c", "share_of_atoms": 0.333, "formation_energy_eV_per_atom": -0.327, "structure_is_from": "the Materials Project"}, {"formula": "Tl3AsS4", "space_group": "Pnma", "share_of_atoms": 0.222, "formation_energy_eV_per_atom": -0.375, "structure_is_from": "the Materials Project"}], "energy_above_that_mixture_meV_per_atom": 62}, "notes_on_the_results": {"notes": ["DFT reaches this structure both by itself and after a learned potential has taken the relaxation's first steps. No distortion of lower symmetry was looked for, except any that an order of spins or orbitals brings, so the crystal may be unstable against one.", "The crystal's relaxation moved far from the starting structure.", "Through its 4 S, Tl shares edges with 1 Tl and 2 As. Through its 3 S, As shares edges with 2 Tl. That count leaves out Rb.", "No moments survive from a start with parallel spins.", "The band gap is indirect, from a point near k = (0, 0.77, 0) to Γ. The least direct gap lies at Γ. Here k is in the reciprocal axes of the conventional cell."], "on_the_method": {"known_error": "On compounds with a large volume per atom in our tests, it missed measured formation enthalpies by 0.06 eV per atom and volumes by 1.7% on average. Its competing phases and elements may have used any of our builds. Put on one zero, their energies agreed within 0.13 meV per atom in nine of ten, but about one magnetic run in fifty ended in another state."}}, "run_times": {"relaxation_and_ground_state": ["The learned potential PET-MAD, first guess at the structure, which DFT may not use (12 atoms): 18 s on 4 vCPUs (AMD EPYC).", "Our DFT code, r²SCAN+rVV10 single point, 3 runs (12 atoms): from 8 s (18 k-points) to 23 s (30 k-points, spin-polarised) on 4 vCPUs (Intel Xeon), summing to 50 s.", "Our DFT code, r²SCAN+rVV10 single point (12 atoms, 147 k-points): 8 s on 16 vCPUs (Intel Xeon).", "Our DFT code, r²SCAN+rVV10 relaxation, 2 runs (12 atoms): 15 s (30 k-points, 7 steps) and 16 s (18 k-points, 10 steps) on 16 vCPUs (Intel Xeon).", "Our DFT code, r²SCAN+rVV10 relaxation (12 atoms, 18 k-points, 2 steps): 14 s on 4 vCPUs (Intel Xeon).", "Our DFT code, r²SCAN+rVV10 single point with band energies, 3 runs (12 atoms, 30 k-points): from 12 s (bands at 61 k-points) to 13 s (bands at 30 k-points) on 16 vCPUs (Intel Xeon), summing to 38 s.", "Our DFT code, r²SCAN+rVV10+SOC single point with band energies (12 atoms, 18 k-points, bands at 12 k-points): 14 s on 16 vCPUs (Intel Xeon).", "Together these used 30 vCPU-minutes."]}}